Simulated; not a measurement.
{"material": "amorphous SiO₂/largely crystalline HfO₂ with an oxide layer of 50% Sr and 50% V", "family": "dipole layers between amorphous silica and largely crystalline hafnia", "design": {"dopant": "V", "codopant": "Sr", "share": 50}, "added_cations_1e14_per_cm2": {"Sr": 3.63, "V": 3.63}, "method": "Learned potentials made this structure. NEP89 quenched the two films, and PET-MAD relaxed them, and then, with every mass set to 25 u, melted the middle of the stack at 5000 K, held it at 3200 K for 4.5 ps, cooled it to 1400 K in 9 ps and then to 100 K, and relaxed it. r²SCAN at 500 eV (PAW, Γ point, dipole correction) then relaxed it for up to 12 steps, towards 0.12 eV/Å. Atoms tagged 0 stayed where the potentials put them, and those tagged 2 moved as one body. The undoped stacks' and crystalline oxides' values were calculated beforehand in the DFT code, with the same PAW files. A threshold shift is the vacuum step of a blank, which is the same stack with a layer of HfO₂, less this stack's.", "check_against_measurements": "This method missed its check: for six elements, differences between mean shifts were 0.32 V off, where 0.25 was allowed and predicting no change gives 0.44. That supports a large change's direction, and not its size. The other quantities are unchecked. Measured with Sr alone, in other stacks: the most negative of five caps of unknown dose (Kirsch et al., Applied Physics Letters, 2008), whose shifts were 0.25 to 0.6 V in size (Sivasubramani et al., VLSI Symposium 2007). No measured shift was compared for V.", "limits": "There is no silicon channel, gate metal or fixed charge, and the layer was put at the interface by hand. The potentials have no explicit long-range electrostatics. PET-MAD's energies favour large dipoles more than r²SCAN's do, so it probably exaggerates differences between layers. The slab's free faces can set its gap. The melt's height is fixed by an assumed volume for each oxide, which the added thickness mostly repeats.", "note": "This is one small glass. Its step scatters from glass to glass by 0.6 to 1.2 V, depending on the layer, so only the mean of many is a prediction. A state's shares are as the DFT code divides it among the atoms, and another division would give other shares.", "zero_of_the_shifts": "The blank only adds HfO₂ to HfO₂, which should shift nothing, yet its vacuum step lies 0.26 ± 0.05 V from that of the stack with no layer, for an unknown cause. So the zero of these shifts is unsure by about that much, and those from the blank were mostly more negative than the measured ones.", "threshold_shift_of_all_cells_V": {"mean": -0.648, "standard_error": 0.08, "cells": 126, "mean_from_the_stack_with_no_layer": -0.387}, "r2SCAN": {"vacuum_step_hafnia_less_silica_eV": -1.321, "slab_gap_eV": 3.069, "highest_filled_state_shares": {"O": 0.95, "Si": 0.0, "Hf": 0.04, "Sr": 0.01, "V": 0.01}, "lowest_empty_state_shares": {"O": 0.26, "Si": 0.01, "Hf": 0.01, "Sr": 0.0, "V": 0.72}, "threshold_shift_V": -0.094, "largest_force_left_eV_per_angstrom": 0.055, "dopants": {"Sr": {"effective_coordination_number": 5.66, "oxygen_bond_angstrom": 2.526, "share_of_its_oxygens_on_Si": 0.1, "share_of_its_oxygens_on_Hf": 0.7}, "V": {"effective_coordination_number": 3.87, "oxygen_bond_angstrom": 1.714, "share_of_its_oxygens_on_Si": 0.12, "share_of_its_oxygens_on_Hf": 0.5}}, "Si_O_Si_bridges": 46, "oxygens_on_one_Si": 4, "O_O_bonds": 0}, "structure_from_the_learned_potentials": {"cell_angstrom": [10.5, 10.5, 29.0], "elements": "O O O O O Si Si O Si Si Si O Si Si O O O Si O Si Si O O Si Si Si O O O O O Si O O O O O O O O Si O O O Si O O O O O O O O Si O O O Si Si O Si Si Si O Si O Si O O O O O Hf O O O Hf O Hf O O O O O O O Hf O O O Hf Hf O O O O Hf O O O O O O Hf Hf O Hf O Hf O O Hf O O Hf Hf O O Hf O Hf O Hf O Hf O Hf O O Hf O Hf O O Hf O O O O O O O Hf Hf O Sr O V O O Sr V Sr V O O O O O O O O O Sr V O", "tags": "1010110000001111001011010011000100110011101000010101110010110100101101102112222212121122122122212121111111122221112221122112111222121212212112111111111111111111111111", "positions_angstrom": [[9.701, 7.299, 10.206], [6.463, 9.793, 5.03], [8.297, 5.94, 11.989], [7.145, 3.904, 5.411], [5.641, 5.381, 12.217], [9.301, 0.775, 8.767], [5.062, 9.721, 5.868], [4.737, 3.018, 5.954], [2.286, 0.317, 5.948], [1.471, 7.931, 7.217], [6.609, 5.971, 8.303], [3.157, 4.156, 7.684], [2.066, 5.681, 11.474], [9.581, 5.877, 10.992], [1.244, 8.161, 8.818], [10.135, 0.033, 13.948], [5.326, 6.929, 7.929], [5.747, 4.28, 6.146], [0.47, 5.538, 11.775], [3.699, 2.698, 7.144], [0.14, 8.602, 9.922], [4.845, 3.412, 10.764], [3.79, 0.089, 5.312], [4.573, 4.154, 12.212], [8.681, 3.822, 5.979], [6.807, 9.943, 8.298], [9.827, 9.906, 9.437], [4.31, 0.668, 13.93], [4.597, 8.189, 5.758], [6.177, 4.528, 7.697], [0.676, 4.201, 8.323], [3.985, 2.281, 9.956], [8.748, 3.639, 7.599], [8.982, 10.395, 5.091], [2.991, 4.637, 12.281], [6.752, 5.974, 9.888], [1.889, 9.407, 6.659], [8.011, 6.479, 7.583], [9.773, 2.145, 9.502], [7.661, 0.768, 8.736], [2.149, 4.212, 8.937], [4.516, 2.015, 8.363], [7.264, 2.462, 17.034], [9.978, 0.842, 7.307], [9.97, 1.032, 5.691], [5.452, 10.163, 7.407], [8.366, 7.775, 5.268], [2.459, 2.859, 9.786], [2.732, 6.909, 6.965], [0.832, 9.021, 11.322], [0.962, 0.732, 5.084], [7.422, 10.227, 14.293], [3.845, 1.092, 11.053], [1.934, 8.536, 12.394], [9.45, 2.54, 5.332], [2.49, 1.681, 6.821], [6.424, 7.751, 11.875], [7.912, 9.303, 5.609], [6.739, 9.204, 11.256], [6.519, 9.121, 9.65], [9.066, 6.73, 6.323], [6.774, 6.224, 11.477], [4.341, 6.862, 6.619], [4.889, 5.607, 5.714], [4.248, 0.196, 12.369], [9.337, 5.275, 5.641], [9.744, 3.64, 8.86], [3.184, 9.51, 12.382], [0.046, 7.358, 6.653], [2.342, 5.504, 9.882], [9.253, 4.666, 9.985], [7.828, 9.237, 7.243], [9.65, 9.394, 22.43], [1.696, 5.852, 19.764], [8.264, 1.724, 12.835], [0.263, 0.644, 22.15], [6.982, 7.644, 23.521], [5.83, 2.394, 23.96], [4.391, 2.392, 22.44], [3.022, 9.386, 23.903], [9.53, 7.844, 18.241], [0.578, 5.894, 23.966], [2.209, 1.569, 16.095], [5.831, 5.897, 23.96], [4.751, 6.38, 16.453], [8.994, 2.478, 20.223], [6.982, 4.145, 23.526], [3.021, 5.889, 23.914], [1.682, 9.221, 20.128], [0.264, 4.142, 22.153], [9.647, 2.394, 22.433], [2.75, 7.546, 19.85], [2.985, 0.642, 21.955], [5.51, 4.142, 22.144], [3.022, 2.384, 23.919], [7.094, 9.319, 19.913], [9.649, 5.894, 22.429], [3.886, 2.348, 20.1], [0.578, 2.391, 23.97], [6.71, 7.598, 18.074], [6.897, 6.06, 20.044], [3.99, 0.43, 18.149], [5.641, 9.834, 16.587], [5.318, 2.386, 18.211], [0.684, 1.853, 17.298], [4.271, 9.386, 20.296], [0.296, 9.367, 18.556], [5.512, 7.64, 22.135], [4.393, 5.89, 22.44], [2.988, 7.63, 21.954], [8.269, 2.398, 23.898], [8.185, 7.626, 19.712], [6.318, 3.943, 19.003], [1.822, 7.882, 17.963], [1.73, 7.639, 23.539], [1.729, 4.139, 23.546], [8.238, 4.144, 21.941], [2.172, 6.187, 16.032], [5.458, 5.908, 18.606], [8.238, 0.648, 21.941], [6.979, 0.645, 23.523], [9.414, 5.882, 20.302], [2.943, 0.425, 19.886], [8.269, 9.395, 23.891], [2.777, 4.177, 19.67], [1.385, 3.444, 18.356], [8.294, 0.595, 19.746], [2.986, 4.132, 21.962], [0.579, 9.392, 23.967], [4.395, 9.39, 22.432], [8.645, 4.773, 17.917], [1.731, 0.64, 23.541], [9.477, 0.523, 18.132], [0.266, 7.645, 22.145], [8.13, 4.358, 19.878], [5.83, 9.394, 23.953], [8.27, 5.898, 23.893], [4.025, 4.28, 18.095], [8.24, 7.642, 21.938], [9.538, 9.45, 20.292], [4.199, 5.839, 20.25], [5.508, 0.644, 22.138], [3.896, 0.357, 15.941], [5.585, 9.415, 18.568], [7.657, 4.454, 15.302], [3.407, 4.05, 15.542], [4.755, 3.4, 13.585], [8.342, 3.677, 16.577], [6.412, 0.942, 19.036], [9.346, 8.185, 15.186], [6.503, 2.149, 14.497], [8.531, 0.152, 13.141], [6.854, 7.984, 15.594], [0.108, 9.193, 14.952], [8.238, 9.658, 11.677], [4.206, 7.683, 18.424], [0.615, 9.831, 16.462], [1.332, 0.781, 18.857], [5.743, 10.235, 11.971], [2.552, 7.126, 11.939], [4.809, 2.159, 16.295], [1.288, 8.413, 13.877], [9.911, 3.002, 16.204], [0.332, 5.844, 17.756], [3.23, 7.336, 16.675], [3.322, 8.768, 15.787]]}, "structure_after_r2SCAN": {"cell_angstrom": [10.5, 10.5, 29.0], "elements": "O O O O O Si Si O Si Si Si O Si Si O O O Si O Si Si O O Si Si Si O O O O O Si O O O O O O O O Si O O O Si O O O O O O O O Si O O O Si Si O Si Si Si O Si O Si O O O O O Hf O O O Hf O Hf O O O O O O O Hf O O O Hf Hf O O O O Hf O O O O O O Hf Hf O Hf O Hf O O Hf O O Hf Hf O O Hf O Hf O Hf O Hf O Hf O O Hf O Hf O O Hf O O O O O O O Hf Hf O Sr O V O O Sr V Sr V O O O O O O O O O Sr V O", "tags": "1010110000001111001011010011000100110011101000010101110010110100101101102112222212121122122122212121111111122221112221122112111222121212212112111111111111111111111111", "positions_angstrom": [[9.756, 7.337, 10.27], [6.463, 9.793, 5.03], [8.324, 5.933, 11.993], [7.145, 3.904, 5.411], [5.622, 5.48, 12.165], [9.314, 0.78, 8.772], [5.062, 9.721, 5.868], [4.737, 3.018, 5.954], [2.286, 0.317, 5.948], [1.471, 7.931, 7.217], [6.609, 5.971, 8.303], [3.157, 4.156, 7.684], [2.1, 5.668, 11.454], [9.621, 5.891, 11.009], [1.266, 8.145, 8.812], [10.409, 0.119, 13.751], [5.326, 6.929, 7.929], [5.747, 4.28, 6.146], [0.511, 5.548, 11.792], [3.699, 2.698, 7.144], [0.197, 8.626, 9.926], [4.849, 3.511, 10.658], [3.79, 0.089, 5.312], [4.616, 4.203, 12.129], [8.681, 3.822, 5.979], [6.807, 9.943, 8.298], [9.885, 9.919, 9.417], [4.486, 0.691, 13.791], [4.597, 8.189, 5.758], [6.177, 4.528, 7.697], [0.676, 4.201, 8.323], [4.003, 2.323, 9.926], [8.748, 3.639, 7.599], [8.982, 10.395, 5.091], [3.023, 4.628, 12.274], [6.79, 6.013, 9.882], [1.889, 9.407, 6.659], [8.011, 6.479, 7.583], [9.775, 2.156, 9.504], [7.672, 0.758, 8.753], [2.146, 4.194, 8.93], [4.516, 2.015, 8.363], [7.605, 2.575, 16.727], [9.978, 0.842, 7.307], [9.97, 1.032, 5.691], [5.452, 10.163, 7.407], [8.366, 7.775, 5.268], [2.456, 2.843, 9.778], [2.732, 6.909, 6.965], [0.981, 9.076, 11.268], [0.962, 0.732, 5.084], [7.692, 10.39, 14.14], [3.942, 1.135, 11.003], [2.134, 8.555, 12.269], [9.45, 2.54, 5.332], [2.49, 1.681, 6.821], [6.545, 7.809, 11.899], [7.912, 9.303, 5.609], [6.881, 9.229, 11.211], [6.577, 9.07, 9.625], [9.066, 6.73, 6.323], [6.815, 6.27, 11.467], [4.341, 6.862, 6.619], [4.889, 5.607, 5.714], [4.415, 0.215, 12.255], [9.337, 5.275, 5.641], [9.744, 3.649, 8.861], [3.436, 9.457, 12.203], [0.046, 7.358, 6.653], [2.347, 5.481, 9.865], [9.284, 4.7, 9.978], [7.828, 9.237, 7.243], [10.03, 9.448, 22.167], [2.076, 5.907, 19.505], [8.524, 1.794, 12.583], [0.643, 0.698, 21.888], [7.362, 7.697, 23.258], [6.21, 2.448, 23.697], [4.771, 2.446, 22.178], [3.402, 9.439, 23.64], [9.904, 7.902, 18.003], [0.958, 5.948, 23.703], [2.509, 1.617, 15.93], [6.211, 5.951, 23.697], [5.124, 6.453, 16.203], [9.378, 2.533, 19.953], [7.362, 4.198, 23.263], [3.401, 5.942, 23.651], [2.053, 9.27, 19.887], [0.644, 4.196, 21.891], [10.028, 2.448, 22.17], [3.126, 7.596, 19.597], [3.365, 0.696, 21.692], [5.891, 4.196, 21.882], [3.402, 2.438, 23.656], [7.462, 9.374, 19.67], [10.029, 5.948, 22.166], [4.265, 2.4, 19.84], [0.959, 2.445, 23.707], [7.077, 7.649, 17.835], [7.269, 6.102, 19.796], [4.327, 0.453, 17.928], [5.96, 9.87, 16.356], [5.666, 2.441, 17.985], [0.982, 1.912, 17.111], [4.637, 9.429, 20.043], [0.662, 9.419, 18.33], [5.892, 7.694, 21.872], [4.773, 5.944, 22.177], [3.368, 7.684, 21.692], [8.649, 2.452, 23.635], [8.547, 7.676, 19.455], [6.687, 3.976, 18.776], [2.195, 7.946, 17.713], [2.11, 7.693, 23.277], [2.109, 4.193, 23.283], [8.618, 4.198, 21.678], [2.528, 6.208, 15.82], [5.836, 5.948, 18.355], [8.618, 0.702, 21.678], [7.359, 0.698, 23.261], [9.788, 5.926, 20.026], [3.289, 0.468, 19.648], [8.65, 9.448, 23.628], [3.15, 4.236, 19.427], [1.742, 3.51, 18.127], [8.652, 0.649, 19.494], [3.366, 4.186, 21.699], [0.96, 9.446, 23.704], [4.775, 9.444, 22.169], [8.944, 4.873, 17.627], [2.111, 0.694, 23.279], [9.821, 0.587, 17.876], [0.646, 7.698, 21.883], [8.502, 4.406, 19.616], [6.211, 9.448, 23.691], [8.65, 5.952, 23.63], [4.391, 4.339, 17.846], [8.62, 7.696, 21.676], [9.907, 9.518, 20.036], [4.576, 5.893, 19.995], [5.889, 0.698, 21.876], [4.186, 0.376, 15.782], [5.95, 9.461, 18.331], [8.039, 4.512, 14.964], [3.56, 3.98, 15.389], [4.895, 3.382, 13.437], [8.7, 3.776, 16.276], [6.789, 0.989, 18.747], [9.592, 8.29, 15.016], [6.767, 2.267, 14.27], [8.79, 0.241, 12.963], [7.108, 8.032, 15.329], [0.361, 9.285, 14.774], [8.396, 9.652, 11.584], [4.57, 7.717, 18.165], [0.954, 9.907, 16.252], [1.666, 0.848, 18.657], [5.934, 10.345, 11.851], [2.654, 7.112, 11.822], [5.119, 2.178, 16.09], [1.54, 8.447, 13.771], [10.291, 3.116, 15.971], [0.68, 5.903, 17.52], [3.592, 7.374, 16.43], [3.654, 8.789, 15.518]]}, "run_times": ["melt and quench of 2 cells with the learned potential PET-MAD, 64 runs (166 atoms): 2,007 to 5,670 s each on 4 vCPUs (AMD EPYC, Intel Xeon).", "r²SCAN relaxation, 128 runs (166 atoms): 115 to 1,144 s each on 16 vCPUs (AMD EPYC, Intel Xeon).", "HSE06 single point, 4 runs (166 atoms): 723 to 1,045 s each on 16 vCPUs (AMD EPYC, Intel Xeon)."]}